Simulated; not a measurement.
{"property": "how strain changes a hop's barrier", "host": "diamond", "formula": "C", "defect": "an interstitial Pt", "symbol": "Pt_i", "method": "Plane-wave PAW DFT in our DFT code, in a supercell of 256 sites with one k-point away from Γ, Gaussian smearing of 0.01 eV and no symmetry, at 0 K and without vibrations, dispersion or spin–orbit coupling. The starts are the lowest form and the highest saddle of the lowest path for long-range travel that a search with elastic bands had found in r²SCAN, without strain and with an older build. r²SCAN relaxed the atoms to 0.005 eV/Å without strain, and to 0.01 at each strain of the series. The saddle, to twice those forces, came from a minimum-mode search that tested its curvature and order once but not its ends, and was mostly followed by relaxations across that mode and our own Newton steps along it. HSE06 and PBEsol each moved the atoms again, without strain. Each method has its own lattice and elastic constants, and its cutoff's middle is 570 eV in r²SCAN, 390 eV in HSE06 and 390 eV in PBEsol. Each relaxed cell was searched for lower electronic states. A strained one starts from the unstrained structure and magnetic order, so another form may come lower under strain. Dipoles come from the stress less the perfect supercell's, averaged over the defect's own symmetry.", "known_error": "This kind missed its check against measurements. The main methods missed five measured migration volumes, all small, by 93% of their mean size on average. Only one was in a host with a gap, germanium, where r²SCAN has the right sign but over twice the size. No saddle's anisotropy was checked. A migration volume can depend on the supercell's size, mostly in oxides and Ge. In r²SCAN a larger supercell changed 13 of 77 migration volumes by over 10% and 0.5 Å³, with a median of 19% among those. Ten of them were among the 32 in oxides, and two among the five in Ge.", "definitions": "Strain and stress are positive in tension. The conventional cell's a lies along x and its b in the plane of x and y, and tensors are listed as xx, yy, zz, yz, xz and xy. The elastic dipole is minus the formation energy's slope in the strain, with the atoms' chemical potentials fixed. The relaxation volume is that energy's slope in the pressure, where 1 Å³ is 6.24 meV/GPa. It's the crystal's change of volume at a fixed number of sites. An atom's listed neighbours are only its nearest, and may leave out bonds that are over about a tenth longer. The barrier is the saddle's energy over the lowest form's, which needn't lie beside it, and leaves out the defect's formation. The migration dipole is the saddle's less the mean over the lowest form's orientations, and a positive migration volume means that pressure raises the barrier. Under biaxial strain the crystal is a film on the named plane with a free face, and under uniaxial stress a bar along the named direction with free sides, both by linear elasticity. Slopes are for the printed orientation under each equivalent plane or direction. The series takes at each sign the one that lowers the energy most, as if the defect could turn, and does so for the form and the saddle separately, so it gives the easiest copy of this hop, which needn't be enough for long-range travel. The barrier's slopes hold only while a strain splits the lowest form's orientations by less than kT.", "notes": ["In its lowest form the added Pt has taken a site of C, and the lattice nearby has made room for the C that it ousted.", "Another form lay within 0.15 eV of the lowest, and could fall below it under strain.", "This charge needn't be the stable one at a given Fermi level."], "host_crystal": {"space_group": "Fd-3m", "a_b_c_Å": {"r²SCAN": [3.56, 3.56, 3.56], "HSE06": [3.545, 3.545, 3.545], "PBEsol": [3.554, 3.554, 3.554]}, "volume_per_atom_Å3": {"r²SCAN": 5.64, "HSE06": 5.57, "PBEsol": 5.61}, "bulk_modulus_GPa": {"r²SCAN": 451, "HSE06": 471, "PBEsol": 451}, "elastic_constants_in_r²SCAN_GPa": {"C11": 1114, "C12": 120, "C44": 588}, "band_gap_eV": {"r²SCAN": 4.36, "HSE06": 5.33, "PBEsol": 4.03}, "gap_under_pressure_meV_per_GPa": {"r²SCAN": 5.2, "HSE06": 5.3, "PBEsol": 5.0}}, "lowest_form": {"charge": 0, "net_spin_μB": 0, "structure_in_r²SCAN": {"point_group_within_0.04_Å": "m", "in_words": "One Pt has 5 C at 1.97 to 1.99 Å and 3 C at 2.19 to 2.26 Å, and lies 0.57 Å from a site of C, which in the perfect crystal has 4 neighbours at a mean 1.54 Å. One C has 3 C at 1.32 to 1.47 Å, and lies 0.52 Å from a site of C, which in the perfect crystal has 4 neighbours at a mean 1.54 Å. One C lies between the sites, with 3 C at 1.32 to 1.39 Å. A site of C, which in the perfect crystal has 4 neighbours at a mean 1.54 Å, is empty, with 1 Pt at 0.97 Å and 3 C at 1.68 to 1.71 Å from its middle. In all, the count of empty sites is 1, and that of guests and atoms off their own sites 5. The host's other largest moves are C by 0.33 Å and C by 0.33 Å.", "nearest_atoms_Å": ["Pt -0.48 1.10 -0.48", "C -1.28 -0.20 0.80", "C -0.04 -0.62 0.92", "C 0.80 -0.20 -1.28", "C 0.92 -0.62 -0.04", "C 2.04 -1.36 0.32", "C 0.32 -1.36 2.04", "C -1.84 0.58 1.90", "C -1.89 -1.24 -0.03", "C 1.03 1.55 1.03", "C 0.21 2.40 -1.78", "C -1.78 2.40 0.21", "C -1.80 0.44 -1.80"]}, "Bader_charges_and_volumes_in_r²SCAN": "Pt +0.70 e and 11.4 Å³; C -0.08 e and 5.2 Å³; C -0.10 e and 5.2 Å³", "elastic_dipole_eV": {"r²SCAN": [78.8, 52.3, 78.8, -2.1, 18.7, -2.1], "HSE06": [79.4, 52.4, 79.4, -1.5, 18.5, -1.5], "PBEsol": [76.0, 51.1, 76.0, -2.0, 17.2, -2.0]}, "relaxation_volume_Å3": {"r²SCAN": 24.8, "HSE06": 24.0, "PBEsol": 24.0}}, "saddle": {"charge": 0, "net_spin_μB": 0, "structure_in_r²SCAN": {"point_group_within_0.04_Å": "1", "in_words": "One Pt lies between the sites, with 6 C at 1.99 to 2.05 Å. One C has 1 C at 1.27 Å and 2 C at 1.44 to 1.47 Å, and lies 0.57 Å from a site of C, which in the perfect crystal has 4 neighbours at a mean 1.54 Å. One C lies between the sites, with 3 C at 1.27 to 1.38 Å. A site of C, which in the perfect crystal has 4 neighbours at a mean 1.54 Å, is empty, with 3 C at 1.65 to 1.80 Å from its middle. A site of C, which in the perfect crystal has 4 neighbours at a mean 1.54 Å, is empty, with 3 C at 1.65 to 1.68 Å from its middle. In all, the count of empty sites is 2, and that of guests and atoms off their own sites 5. The host's other largest moves are C by 0.43 Å, C by 0.40 Å and C by 0.33 Å.", "nearest_atoms_Å": ["C 0.46 -0.18 -1.56", "C 0.33 0.09 -2.85", "C -0.95 -0.66 0.29", "C 0.04 -0.90 -0.46", "Pt 0.02 0.57 1.53", "C 0.82 -1.95 -0.75", "C -1.46 -1.71 1.15", "C -1.59 0.24 -0.68", "C 1.74 -0.90 -1.44", "C 1.42 -0.84 2.07", "C 0.61 1.91 2.89", "C 1.46 1.11 0.19", "C -1.35 -0.01 2.91", "C -1.36 1.95 0.99"]}, "Bader_charges_and_volumes_in_r²SCAN": "Pt +0.70 e and 11.6 Å³; C +0.00 e and 5.0 Å³; C -0.08 e and 5.2 Å³", "elastic_dipole_eV": {"r²SCAN": [89.0, 59.0, 71.9, -12.1, 15.6, -9.7], "HSE06": [89.2, 59.0, 72.6, -12.4, 15.7, -8.9], "PBEsol": [85.3, 57.1, 69.3, -11.3, 13.9, -8.8]}, "relaxation_volume_Å3": {"r²SCAN": 26.0, "HSE06": 25.1, "PBEsol": 25.1}}, "hop": {"largest_moves_between_its_ends": "C by (1.6, -0.5, -0.5) Å", "barrier_eV": {"r²SCAN": 4.73, "HSE06": 4.76, "PBEsol": 4.58}, "migration_dipole_eV": {"r²SCAN": [19.1, -10.9, 1.9, -12.1, 15.6, -9.7], "HSE06": [18.8, -11.3, 2.2, -12.4, 15.7, -8.9], "PBEsol": [17.7, -10.6, 1.6, -11.3, 13.9, -8.8]}, "migration_volume_Å3": {"r²SCAN": 1.2, "HSE06": 1.1, "PBEsol": 1.0}, "slopes_of_the_barrier": {"meV_per_%_of_biaxial_strain": {"(0 0 1)": {"r²SCAN": -78, "HSE06": -70, "PBEsol": -67}, "(0 1 0)": {"r²SCAN": -233, "HSE06": -238, "PBEsol": -221}, "(1 0 0)": {"r²SCAN": 131, "HSE06": 137, "PBEsol": 136}}, "meV_per_%_of_strain_under_uniaxial_stress": {"[1 1 0]": {"r²SCAN": 60, "HSE06": 55, "PBEsol": 56}, "[1 -1 0]": {"r²SCAN": -136, "HSE06": -124, "PBEsol": -122}, "[1 0 -1]": {"r²SCAN": 43, "HSE06": 41, "PBEsol": 32}, "[0 1 1]": {"r²SCAN": 187, "HSE06": 193, "PBEsol": 182}, "[1 0 1]": {"r²SCAN": -273, "HSE06": -276, "PBEsol": -250}, "[0 1 -1]": {"r²SCAN": -58, "HSE06": -58, "PBEsol": -47}}}, "classical_rates_with_an_assumed_prefactor_of_1e13_per_s": {"at_400_°C": {"log10_of_hops_per_s": {"r²SCAN": -22.4, "HSE06": -22.7, "PBEsol": -21.3}, "factor_at_1_GPa_of_pressure": {"r²SCAN": 0.88, "HSE06": 0.89, "PBEsol": 0.89}, "range_of_the_methods_in_decades": 1.4}, "at_1000_°C": {"log10_of_hops_per_s": {"r²SCAN": -5.7, "HSE06": -5.8, "PBEsol": -5.1}, "factor_at_1_GPa_of_pressure": {"r²SCAN": 0.93, "HSE06": 0.94, "PBEsol": 0.94}, "range_of_the_methods_in_decades": 0.7}}}, "agreement_of_the_methods": "Each of the defect's volumes and slopes has 3 methods. Of the 12 that aren't close to zero, they agree on every sign, and their range is a median 8% of the largest size. With r²SCAN in VASP at 600 eV, on the same lattice, elastic constants and k-points, the migration volume is 1.2 Å³ against 1.2, which differs by 0% of the host's volume per atom. Its dipole's components change by up to 0.0 eV and its principal values by 0.0, of at most 33.1.", "series_in_r²SCAN": {"hydrostatic_pressure": {"volume_change_%": [-1.5, 0.0, 1.5], "pressure_GPa": [6.98, 0.0, -6.57], "lowest_form": {"change_in_formation_energy_meV": [1064, 0, -1034], "mean_distance_from_Pt_to_its_6_nearest_C_Å": [2.007, 2.016, 2.024]}, "saddle": {"change_in_formation_energy_meV": [1114, 0, -1085], "mean_distance_from_Pt_to_its_6_nearest_C_Å": [2.015, 2.024, 2.033]}, "barrier_eV": [4.777, 4.727, 4.676]}, "biaxial_strain_on_(0 0 1)_unless_another_is_named": {"strain_%": [-2.0, -1.0, 0.0, 1.0, 2.0], "stress_GPa": [-26.09, -12.55, 0.0, 11.63, 22.39], "volume_change_per_unit_strain": 1.78, "lowest_form": {"plane": ["(0 0 1)", "(0 0 1)", null, "(0 1 0)", "(0 1 0)"], "change_in_formation_energy_meV": [2337, 1154, 0, -1447, -2865], "mean_distance_from_Pt_to_its_6_nearest_C_Å": [1.998, 2.007, 2.016, 2.029, 2.044]}, "saddle": {"plane": ["(1 0 0)", "(1 0 0)", null, "(0 1 0)", "(0 1 0)"], "change_in_formation_energy_meV": [2328, 1135, 0, -1464, -2895], "mean_distance_from_Pt_to_its_6_nearest_C_Å": [2.005, 2.014, 2.024, 2.036, 2.048]}, "barrier_eV": [4.717, 4.708, 4.727, 4.709, 4.697]}, "uniaxial_stress_along_[1 1 0]_unless_another_is_named": {"strain_%": [-1.0, 0.0, 1.0], "stress_GPa": [-12.31, 0.0, 11.54], "volume_change_per_unit_strain": 0.88, "lowest_form": {"direction": ["[1 0 -1]", null, "[1 0 1]"], "change_in_formation_energy_meV": [538, 0, -908], "mean_distance_from_Pt_to_its_6_nearest_C_Å": [2.01, 2.016, 2.024]}, "saddle": {"direction": ["[0 1 1]", null, "[1 0 1]"], "change_in_formation_energy_meV": [466, 0, -883], "mean_distance_from_Pt_to_its_6_nearest_C_Å": [2.018, 2.024, 2.029]}, "barrier_eV": [4.655, 4.727, 4.752]}}, "run_times": ["r²SCAN relaxation and search for lower states of the perfect supercell, in our DFT code (256 atoms): 198 s on 8 vCPUs (AMD EPYC).", "r²SCAN relaxation and search for lower states, in our DFT code (257 atoms): 445 s on 8 vCPUs (AMD EPYC).", "r²SCAN relaxations and searches for lower states under strain of the perfect supercell, in our DFT code, 7 runs (256 atoms): 145 to 320 s each on 8 vCPUs (AMD EPYC).", "r²SCAN relaxations and searches for lower states under strain, in our DFT code (257 atoms): 6,010 s on 8 vCPUs (Intel Xeon).", "r²SCAN saddle search and search for lower states, in our DFT code (257 atoms): 1,632 s on 8 vCPUs (Intel Xeon).", "r²SCAN saddle searches and searches for lower states under strain, in our DFT code (257 atoms): 12,498 s on 8 vCPUs (Intel Xeon).", "HSE06 relaxation and search for lower states of the perfect supercell, in our DFT code (256 atoms): 571 s on 8 vCPUs (AMD EPYC).", "HSE06 relaxation and search for lower states, in our DFT code (257 atoms): 26 s on one H100.", "HSE06 saddle search and search for lower states, in our DFT code (257 atoms): 33 s on one H100.", "PBEsol relaxation and search for lower states of the perfect supercell, in our DFT code (256 atoms): 39 s on 8 vCPUs (AMD EPYC).", "PBEsol relaxation and search for lower states, in our DFT code (257 atoms): 79 s on 8 vCPUs (AMD EPYC 9755).", "PBEsol saddle search and search for lower states, in our DFT code (257 atoms): 138 s on 8 vCPUs (AMD EPYC 9755)."]}